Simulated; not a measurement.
{"formula": "Ga5Sn", "space_group": "Cmmm", "property": "electric field gradients and quadrupole couplings", "method": {"name": "r²SCAN", "program": "dft", "known_error": "In our tests on 74 crystals, 83 quadrupole couplings of various elements lay typically 10% from the measured ones, and within 25% four times in five, though small ones can be far off."}, "notes": ["The gradients are for atoms at rest. Vzz is the tensor's principal value of largest size. A coupling is the size of eQVzz/h, for the isotope's tabulated quadrupole moment Q (Stone, IAEA, INDC(NDS)-0833, 2021). A site's number counts its element's sites in the structure's order.", "Spin–orbit coupling is left out, which can move the gradients at and beside Sn. In our tests it moved some heavy elements' by next to nothing, and Bi's in Bi₂Se₃ by over half.", "The remaining notes are on the crystal's structure and ground state.", "r²SCAN puts grey tin, the reference for Sn, about 0.1 eV per atom too far below white tin, the metal (against the real difference in Mehl et al., arXiv:2010.07168). So a metal's formation energy can be about 0.1 eV too high for each Sn atom, as our fit to measured intermetallics also finds, with a wide scatter. That changes its energy above the hull only where elemental Sn is a competing phase."], "caution": "Some of these results are doubtful; see the notes after them.", "structure": {"cell": {"a": 4.806, "b": 12.269, "c": 4.009}, "sites": [["Ga", "2a", 0, 0, 0], ["Ga", "4i", 0, 0.3164, 0], ["Ga", "4j", 0, 0.1641, 0.5], ["Sn", "2c", 0.5, 0, 0.5]], "relaxed_in": "r²SCAN", "starting_structure": "a calculated one from the Alexandria database"}, "values": {"sites": {"Ga1": {"Vzz_1e21_V_per_m2": 3.61, "asymmetry": 0.46, "Vzz_axis": "along a", "isotope": "69Ga", "quadrupole_coupling_size_MHz": 14.9, "highest_NQR_line_MHz": 7.73}, "Ga2": {"Vzz_1e21_V_per_m2": 2.68, "asymmetry": 0.03, "Vzz_axis": "along a", "isotope": "69Ga", "quadrupole_coupling_size_MHz": 11.1, "highest_NQR_line_MHz": 5.54}, "Ga3": {"Vzz_1e21_V_per_m2": 4.24, "asymmetry": 0.08, "Vzz_axis": "along a", "isotope": "69Ga", "quadrupole_coupling_size_MHz": 17.5, "highest_NQR_line_MHz": 8.78}, "Sn": {"Vzz_1e21_V_per_m2": 2.87, "asymmetry": 0.64}}}, "ground_state": {"method": "r²SCAN", "program": "dft", "energy_above_hull_meV_per_atom": 171, "magnetic_order": "none"}, "notes_on_the_results": {"notes": ["By Löwdin's projections, Ga1's p orbital along the axis of Vzz holds 0.53 electrons, and the two across it 0.60 each on average; Ga2's p orbital along the axis of Vzz holds 0.55 electrons, and the two across it 0.62 each on average; Ga3's p orbital along the axis of Vzz holds 0.53 electrons, and the two across it 0.62 each on average. These counts move charge from anions to cations, so they compare only between sites with like neighbours, and to about 0.03 electron. In our tests an imbalance of under 0.2 electron followed the gradient poorly.", "At Sn, a coarser mesh of k-points may change the gradient by up to a quarter, or by 0.04 × 10²¹ V/m² where it is small."]}, "run_times": {"this_property": ["r²SCAN single point with electric field gradients (6 atoms, 3,672 k-points): 15 s on 16 vCPUs (AMD EPYC).", "r²SCAN single point with electric field gradients (6 atoms, 1,600 k-points): 26 s on 4 vCPUs (AMD EPYC).", "r²SCAN single point (6 atoms, 720 k-points): 23 s on 4 vCPUs (AMD EPYC).", "Together these used 7.3 vCPU-minutes."]}}